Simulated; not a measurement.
{"formula": "Na2PtIr2Se6", "space_group": "C2/m", "property": "relaxed structure and formation energy", "method": {"name": "r²SCAN", "program": "dft", "known_error": "On compounds other than oxides and halides in our tests, it missed measured formation enthalpies by 0.06 eV per atom and volumes by 1.6% on average. Its competing phases and elements may have used any of our builds. Put on one zero, their energies agreed within 0.13 meV per atom in nine of ten, but about one magnetic run in fifty ended in another state."}, "notes": ["A learned potential took the relaxation's first steps, and DFT finished it. No distortion of lower symmetry was looked for, except any that an order of spins or orbitals brings, so the crystal may be unstable against one.", "The values with spin–orbit coupling rest on a further run, with no atom moved. All the others leave it out.", "The hull is built from a list of measured and predicted phases of these elements, in the same method. Most of those were relaxed by a learned potential and then loosely by DFT, which in a few left the potential's cell as it was.", "In our tests the cohesive energies of 22 transition metals missed by 0.4 eV per atom on average, and a compound carries its elements' errors in proportion.", "A label such as Se1 counts that element's sites, in the structure's order.", "The formation energy is relative to bcc Na, fcc Pt, fcc Ir and trigonal Se.", "Our list of phases has no other structure of this formula, so none was compared."], "values": {"formation_energy_eV_per_atom": -0.66, "energy_above_hull_meV_per_atom": 14, "cohesive_energy_eV_per_atom": 4.05, "band_gap_eV": 0.89, "gap_is_direct": false, "least_direct_gap_eV": 1.01, "density_g_per_cm3": 7.37, "volume_Å3_per_atom": 22.51, "magnetic_order": "none", "formation_energy_with_spin_orbit_eV_per_atom": -0.656, "band_gap_with_spin_orbit_eV": 0.84, "least_direct_gap_with_spin_orbit_eV": 0.93, "dimensions_of_bonding": 3, "is_polar": false, "nearest_neighbours_Å": {"Ir–Se": 2.5, "Pt–Se": 2.53, "Na–Se": 3.0}, "neighbours": {"Na": "6 Se (2 at 3.00, 2 at 3.01 and 2 at 3.04 Å) [NaSe₆ octahedron, angles 77 to 104°]", "Pt": "6 Se at 2.53 Å [PtSe₆ octahedron, angles 83 to 97°]", "Ir": "6 Se (2 at 2.50, 2 at 2.51 and 2 at 2.53 Å) [IrSe₆ octahedron, angles 83 to 97°]", "Se1": "2 Ir at 2.53 Å, 1 Pt at 2.53 Å and 2 Na at 3.00 Å", "Se2": "2 Ir at 2.50 and 2.51 Å, 1 Pt at 2.53 Å and 2 Na at 3.01 and 3.04 Å"}, "shortest_distances_of_other_pairs_Å": {"Na–Na": 3.7, "Ir–Ir": 3.75, "Pt–Ir": 3.76, "Na–Pt": 3.98}, "lowest_mixture_of_other_formulas": [{"formula": "NaIr4Se8", "space_group": "Cm", "share_of_atoms": 0.591, "formation_energy_eV_per_atom": -0.529, "structure_is_from": "Alexandria"}, {"formula": "Na2PtSe2", "space_group": "Cmc2_1", "share_of_atoms": 0.341, "formation_energy_eV_per_atom": -0.968, "structure_is_from": "the Materials Project"}, {"formula": "PtSe2", "space_group": "P-3m1", "share_of_atoms": 0.068, "formation_energy_eV_per_atom": -0.458, "structure_is_from": "the Materials Project"}], "energy_above_that_mixture_meV_per_atom": 14}, "structure": {"cell": {"a": 6.513, "b": 11.311, "c": 7.055, "beta": 107.7}, "sites": [["Na", "4g", 0, 0.1634, 0], ["Pt", "2c", 0, 0, 0.5], ["Ir", "4h", 0, 0.3322, 0.5], ["Se", "4i", 0.2728, 0, 0.3103], ["Se", "8j", 0.2293, 0.1678, 0.6877]], "relaxed_in": "r²SCAN", "before_relaxation": {"source": "a calculated one from the Alexandria database", "space_group": "C2/m", "cell": {"a": 6.59, "b": 11.455, "c": 7.107, "beta": 107.81}, "sites": [["Na", "4g", 0, 0.1626, 0], ["Pt", "2c", 0, 0, 0.5], ["Ir", "4h", 0, 0.3322, 0.5], ["Se", "4i", 0.2741, 0, 0.3134], ["Se", "8j", 0.2286, 0.1683, 0.6848]]}}, "notes_on_the_results": {"notes": ["Through its 6 Se, Na shares edges with 3 Na, 2 Pt and 4 Ir, and corners with 2 Pt and 4 Ir. Through its 6 Se, Pt shares edges with 4 Na and 6 Ir, and corners with 4 Na. Through its 6 Se, Ir shares edges with 4 Na, 3 Pt and 3 Ir, and corners with 4 Na.", "No moments survive from a start with parallel spins.", "The band gap is indirect, from the zone-boundary point k = (0, 1, 0) to a point near k = (0.26, 0.78, 0.23). The least direct gap lies at a point near k = (0.24, 0.69, 0.23). Here k is in the reciprocal axes of the conventional cell.", "At its size, the gap in r²SCAN is typically 20 to 40% too narrow, by our tests, and can be under half the real one."]}, "run_times": {"relaxation_and_ground_state": ["The learned potential PET-MAD, first guess at the structure, which DFT may not use (11 atoms): 13 s on 4 vCPUs (AMD EPYC).", "r²SCAN single point, 3 runs (11 atoms): from 23 s (60 k-points) to 45 s (160 k-points) on 4 vCPUs (Intel Xeon), summing to 95 s.", "r²SCAN relaxation (11 atoms, 36 k-points, 5 steps): 32 s on 4 vCPUs (Intel Xeon).", "r²SCAN single point with band energies, 2 runs (11 atoms, 100 k-points): 10 s (bands at 151 k-points) and 12 s (bands at 66 k-points) on 16 vCPUs.", "r²SCAN single point with band energies, 2 runs (11 atoms, 100 k-points): 24 s (bands at 17 k-points) and 43 s (bands at 34 k-points) on 4 vCPUs (Intel Xeon).", "r²SCAN+SOC single point with band energies (11 atoms, 60 k-points, bands at 13 k-points): 24 s on 16 vCPUs (Intel Xeon).", "Together these used 26 vCPU-minutes."]}}